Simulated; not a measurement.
{"formula": "La2IrZnIn", "space_group": "P2_1/m", "property": "optical response and colour of a metal", "method": {"name": "r²SCAN", "program": "dft", "known_error": "In our tests on 21 metals, its reflectance near 633 nm missed the measured one by 4 percentage points in the median, but by 19 to 28 in copper, TiN and AuAl₂, and in an earlier test by 38 in VN."}, "notes": ["The spectrum is that of independent particles, without local fields or spin–orbit coupling. The free electrons' damping isn't calculated, but taken as 0.1 eV. The transitions between bands are smeared by 0.1 eV, and their lifetimes, which would smooth peaks and dips, are left out.", "A reflectance is a flat surface's at normal incidence, and the colour is that of its mirror reflection in daylight. They and ε are means over polarisations. The film is free-standing and has that mean ε, and the sunlight is AM1.5G. The sphere is far smaller than the wavelength, and a value for a range is a mean over photon energy.", "r²SCAN misplaces the f levels of La, so the transitions from or to them are unreliable.", "The lowest plasmon is taken as the first energy at which ε₁ rises through zero with an ε₂ under 2, or under 5 if that zero is sharp. The strongest peak of energy loss can lie far higher. Over 8 eV ε₁ often grazes zero, so the plasmon can be many eV wide, and another zero could have counted. Its energy hasn't been tested against measurement."], "values": {"unscreened_plasma_energy_of_free_electrons_eV": 2.83, "least_unscreened_plasma_energy_over_polarisations_eV": 2.36, "polarisation_of_plasmon_and_onset": "in the direction in which the crystal conducts best", "lowest_plasmon_eV": 12.26, "interband_onset_eV": null, "reflectance_percent": {"450 nm": 50, "550 nm": 54, "633 nm": 54, "650 nm": 54}, "permittivity_at_633_nm": {"ε1": -0.3, "ε2": 20}, "interband_ε2": {"0.5 eV": 64, "0.75 eV": 59, "1 eV": 38, "1.25 eV": 30, "1.5 eV": 22, "2 eV": 20, "3 eV": 12, "5 eV": 8.2}, "plasmonic_quality_−ε1/ε2_at_633_nm": 0.01, "colour_CIELAB": {"L*": 78, "a*": 1, "b*": 3, "C*": 3}, "sunlight_absorbed_by_an_opaque_piece_percent": 42, "daylight_through_a_10_nm_film_percent": 25, "width_of_hyperbolic_range_eV": 0.0, "absorption_of_a_small_sphere_in_water_um2_per_um3": {"400 to 700 nm": 17, "700 to 1350 nm": 5.6}, "mean_interband_ε2_from_800_to_2500_nm": 41}, "structure": {"cell": {"a": 7.384, "b": 4.54, "c": 8.058, "beta": 107.46}, "sites": [["La", "2e", 0.1363, 0.25, 0.3363], ["La", "2e", 0.2772, 0.25, 0.9488], ["Ir", "2e", 0.8753, 0.25, 0.9089], ["Zn", "2e", 0.5541, 0.25, 0.6763], ["In", "2e", 0.6604, 0.25, 0.351]], "relaxed_in": "r²SCAN", "starting_structure": "a calculated one from the Alexandria database"}, "ground_state": {"method": "r²SCAN", "program": "dft", "energy_above_hull_meV_per_atom": 47, "magnetic_order": "none"}, "notes_on_the_results": {"notes": ["The free electrons' plasma energy is 2.83 eV (3.2 along b, 2.8 at 33° from a and 2.4 at 15° from c). The plasmon is given for light polarised in the direction in which the crystal conducts best. That polarisation's ε₁ first rises through zero at 3.72 eV, but with an ε₂ of 10 that is too damped to count as a plasmon. The lowest zero that is sharp, or has little loss, is the plasmon at 12.26 eV.", "For light polarised in the direction in which the crystal conducts best, the ε₂ of the transitions between bands is already over 1 at 0.3 eV, the lowest energy that is looked at, so no onset is given. A clear window, in which it stays under 1 just above the plasmon, is looked for only where the plasmon lies under 5 eV.", "At 633 nm, by axis, ε is −3.1 + 22i along b, −1.9 + 18i at 34° from c and 4.1 + 20i at 16° from a. Depending on the polarisation, the reflectance runs from 52 to 58%, a contrast of 6 points.", "The absorption of a small sphere of it in water has no strong, clear peak between 0.5 and 5 eV, but rises to 65 μm² per μm³ by 5 eV. The sphere's plasmon needs ε₁ near −3.5 and a small ε₂.", "From 1.38 eV to 2.78 eV, ε₁ is negative for one polarisation and positive for another, and that is the widest of several such stretches. But to count as hyperbolic it has to be larger in size than ε₂ in both, and no such range is 0.05 eV wide. Within that stretch it comes nearest at 1.80 eV, where ε is −3.1 + 18i nearly perpendicular to the ab plane and 3.4 + 19i at 6° from a."]}, "run_times": {"this_property": ["r²SCAN single point with independent-particle optics (10 atoms, 240 k-points, 120-point k-mesh for the optics, 195 bands, k·p interpolation between the k-points): 57 s on 16 vCPUs (AMD EPYC)."]}}